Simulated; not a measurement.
{"formula": "K3DyAs2S8", "space_group": "C2/c", "property": "Bader charges", "method": {"name": "r²SCAN+rVV10, with Bader's analysis of the density", "program": "our DFT code", "known_error": "In our tests on ten compounds of lanthanides with 4f in the core, our DFT code's charge on the lanthanide was 0.03 to 0.08 e higher than VASP's, and no other element's differed by more."}, "notes": ["Sites are numbered by element in the order of the structure's list, and are given only where an element's atoms differ by 0.05 e or more.", "A Bader charge is not an oxidation state: in a salt it's usually smaller, and in an alloy it also counts how the atoms share the space.", "Our own script averages the atoms' charges, and gives any maximum of the density on a bond between two like atoms of a non-metal or metalloid to those atoms.", "The remaining notes are on the crystal's structure and ground state.", "Dy is calculated as trivalent, with its 4f electrons held in the core, so their moment and levels are left out. Its PAW file is pslibrary's, regenerated with an added f projector that was set by agreement with VASP.", "The gap in r²SCAN+rVV10 is usually too narrow, but the 4f levels that are left out, above all Pr's and Tb's, can really lie inside a wide gap, and make the real one narrower still."], "structure": {"cell": {"a": 10.313, "b": 18.511, "c": 8.742, "beta": 116.7}, "sites": [["K", "4a", 0, 0, 0], ["K", "4e", 0, 0.236, 0.25], ["K", "4e", 0, 0.4938, 0.25], ["Dy", "4e", 0, 0.7436, 0.25], ["As", "8f", 0.2193, 0.3778, 0.1012], ["S", "8f", 0.0129, 0.3559, 0.5219], ["S", "8f", 0.1793, 0.176, 0.6512], ["S", "8f", 0.2004, 0.1732, 0.064], ["S", "8f", 0.2464, 0.0085, 0.8741]], "relaxed_in": "r²SCAN+rVV10", "starting_structure": "a calculated one from the Materials Project"}, "values": {"mean_charges_e": {"K": 0.84, "Dy": 1.98, "As": 1.21, "S": -0.87}, "charges_of_unlike_sites_e": {"S1": -0.86, "S2": -0.89, "S3": -0.88, "S4": -0.83}, "mean_basin_volumes_Å3": {"K": 21.5, "Dy": 15.8, "As": 13.9, "S": 32.3}}, "ground_state": {"method": "r²SCAN+rVV10", "program": "our DFT code", "energy_above_hull_meV_per_atom": 0, "magnetic_order_without_4f_moments": "none"}, "run_times": {"this_property": ["Our DFT code, r²SCAN+rVV10 single point with Bader charges (28 atoms, 48 k-points): 33 s on 16 vCPUs (AMD EPYC)."]}}